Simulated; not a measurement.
{"material": "I4/mcm Ta₅Si₃(101) on P6₃/mmc Ti₃Al(0001)", "family": "joints between two conductors", "design": {"substrate": "Ti3Al", "film": "Ta5Si3", "fit": 1}, "method": "One abrupt interface between two stoichiometric slabs in vacuum, at 0 K, with the film strained to the substrate. Indices are on the axes of each space group's standard setting. Each crystal was relaxed beforehand in r²SCAN+rVV10 in VASP. The learned potential PET-MAD ranked its faces and endings, and with D3 chose the arrangement, and but for magnetic metals and some other magnets set the film's thinning and inner displacements and each slab's far face, which DFT holds as they are. r²SCAN+rVV10 in our DFT code (PAW, 480 eV, dipole correction) relaxed up to 6 Å on each side of the interface, and the same atoms of each slab alone, for up to three pairs of endings. The values are those of the pair with the highest work of separation less the cost of its two cuts, which is the potential's less what the bare slabs gain in DFT.", "check_against_measurements": {"summary": "The works were compared with published values for 30 pairs. The 6 pairs of solid elements, whose values rest on estimated surface energies, were 0.27 J/m² off (root mean square), but the 24 of a metal on a carbide, nitride or boride, mostly measured as liquid drops and then raised by 28% (the median by which the solid metals' calculated surface energies exceed their liquids' measured surface tensions), were 1.3 J/m² too high on average, and their differences hardly beat predicting none (1.15 against 1.26 J/m²). The work functions of 41 faces, nearly all of elements, were 0.31 eV off, and 0.11 eV too low on average. Works between other compounds, and the distance, are unchecked. About a fifth of the library was added after this comparison: most of its magnets, ordered alloys and semimetals, every crystal of over 24 atoms, and those with Pr, Nd or a noble gas.", "properties": {"work of separation": {"bar": "missed, with an error in a change of 1.18 J/m², against a bar of 0.45 and 1.44 for predicting no change", "least_change_taken_as_resolved": "1.45 J/m²"}, "contact potential": {"bar": "missed, with an error in a change of 0.41 eV, against a bar of 0.30 and 0.82 for predicting no change", "least_change_taken_as_resolved": "0.45 eV"}}}, "warnings": ["Nothing tests how far the two crystals would react in time, or whether this interface could be grown. Other faces, endings or oxygen contents can give very different values."], "substrate": {"formula": "Ti3Al", "space_group": "P6_3/mmc", "lattice_lengths_A": [5.74, 5.74, 4.624], "face": "(0001)", "cells_in_the_ending": 1, "outer_planes_before_relaxing": "Ti₃Al, Ti₃Al at 2.3 Å", "on_the_relaxed_bare_face": "each element's outermost atom lies at a depth of 0.0 Å for Al and 0.1 Å for Ti", "bare_work_function_eV": 4.35}, "film": {"formula": "Ta5Si3", "space_group": "I4/mcm", "lattice_lengths_A": [9.935, 9.935, 5.081], "face": "(101)", "cells_in_the_ending": 1, "outer_planes_before_relaxing": "Ta, TaSi at 0.5 Å, Ta₂Si at 0.8 Å, Si at 1.2 Å", "on_the_relaxed_bare_face": "each element's outermost atom lies at a depth of 0.0 Å for Ta and 0.1 Å for Si", "note": "The lattice lengths are the unstrained crystal's, and the bare levels the strained film's.", "bare_work_function_eV": 4.27}, "fit": "2 cells of Ta₅Si₃(101) on 4 of Ti₃Al(0001), with [010] along [1-100], in 114.2 Å² and 176 atoms; the film is strained by +2.9% and +0.1% in the plane and −1.1% along its normal", "values": {"work_of_separation_J_per_m2": 4.36, "shortest_distance_across_A": 2.57, "contact_potential_eV": -0.08}, "standard_errors": {}, "definitions": {"work_of_separation_J_per_m2": "The energy to part the interface into two relaxed slabs, with the film still strained.", "shortest_distance_across_A": "The shortest distance between an atom of the substrate and one of the film.", "contact_potential_eV": "The film's work function less the substrate's, on the bare faces that join."}, "search": ["the learned potential PET-MAD, with D3's dispersion, relaxed 48 placings of 3 pairs of endings, and has a work of separation of 4.79 J/m² for this one", "Ti₃Al ends, before relaxing and in one cell of its face, in Ti₃Al, Ti₃Al at 2.3 Å", "Ta₅Si₃ ends, before relaxing and in one cell of its face, in Ta, TaSi at 0.5 Å, Ta₂Si at 0.8 Å, Si at 1.2 Å"], "other_endings": ["in the same DFT with Ta₅Si₃ ending in TaSi, Ta₂Si at 0.4 Å, Si at 0.8 Å, Ta at 1.2 Å, which ranks 0.29 J/m² behind: contact potential −0.19 eV and work of separation 4.27 J/m², with a bare work function of 4.16 eV for Ta₅Si₃ and Si–Ti nearest across (its joined cell's furthest atom, of Ti, moved 0.64 Å)", "in the same DFT with Ta₅Si₃ ending in Ta, Ta at 0.7 Å, TaSi at 1.2 Å, Ta₂Si at 1.5 Å, which ranks 0.36 J/m² behind: contact potential −0.49 eV and work of separation 4.19 J/m², with a bare work function of 3.86 eV for Ta₅Si₃ and Ta–Ti nearest across (its joined cell's furthest atom, of Ti, moved 0.84 Å)"], "bonding": "shortest distance across 2.57 Å (Si–Ti, the film's atom first); contacts within 1.17 times their covalent radii and 0.7 Å of both atoms' shortest: Si–Ti 12.3 per nm² at 2.57–2.91 Å, Si–Al 2.6 per nm² at 2.61–2.68 Å, Ta–Ti 18.4 per nm² at 2.68–3.47 Å, Ta–Al 6.1 per nm² at 2.71–3.24 Å", "structure": {"cell_A": [[0.0, 9.943, 0.0], [-11.481, 0.0, 0.0], [0.0, 0.0, 38.4]], "symbols": "Ti Ti Ti Al Ti Ti Ti Al Ti Ti Ti Al Ti Ti Ti Al Ti Ti Ti Al Ti Ti Ti Al Ti Ti Ti Al Ti Ti Ti Al Ti Ti Ti Al Ti Ti Ti Al Ti Ti Ti Al Ti Ti Ti Al Ti Ti Ti Al Ti Ti Ti Al Ti Ti Ti Al Ti Ti Ti Al Ti Ti Ti Al Ti Ti Ti Al Ti Ti Ti Al Ti Ti Ti Al Ta Si Ta Ta Si Ta Si Ta Ta Si Ta Ta Si Ta Si Ta Ta Si Ta Ta Si Ta Si Ta Ta Si Ta Ta Si Ta Si Ta Ta Si Ta Ta Si Ta Si Ta Ta Si Ta Ta Si Ta Si Ta Ta Si Ta Ta Si Ta Si Ta Ta Si Ta Ta Si Ta Si Ta Ta Si Ta Ta Si Ta Si Ta Ta Si Ta Ta Si Ta Si Ta Ta Si Ta Ta Si Ta Si Ta Ta Si Ta Ta Si Ta Si Ta", "substrate_atoms": 80, "positions_from_the_learned_potential_A": [[-4.22, 0.87, 7.79], [-2.87, 3.21, 7.79], [-1.53, 0.88, 7.79], [-5.74, 3.31, 7.69], [-4.32, 4.13, 10.01], [-5.74, 1.68, 10.02], [-7.15, 4.13, 10.02], [-2.87, 1.66, 10.07], [-4.28, 0.85, 12.36], [-2.87, 3.28, 12.36], [-1.46, 0.85, 12.36], [-5.74, 3.31, 12.36], [-4.35, 4.11, 14.59], [-5.78, 1.66, 14.68], [-7.17, 4.15, 14.62], [-2.88, 1.68, 14.63], [-4.28, 0.81, 16.91], [-2.96, 3.35, 16.9], [-1.5, 0.92, 16.96], [-5.77, 3.28, 16.86], [-7.09, 5.85, 7.79], [-5.74, 8.18, 7.79], [-4.4, 5.85, 7.79], [-8.61, 8.28, 7.69], [-7.2, 9.1, 10.01], [-8.61, 6.66, 10.02], [-10.02, 9.1, 10.02], [-5.74, 6.63, 10.07], [-7.15, 5.82, 12.36], [-5.74, 8.25, 12.36], [-4.34, 5.82, 12.36], [-8.61, 8.29, 12.36], [-7.2, 9.14, 14.69], [-8.61, 6.69, 14.62], [-10.03, 9.1, 14.61], [-5.73, 6.63, 14.61], [-7.22, 5.88, 16.88], [-5.67, 8.2, 16.89], [-4.26, 5.79, 16.86], [-8.66, 8.32, 16.93], [-9.96, 0.87, 7.79], [-8.61, 3.21, 7.79], [-7.27, 0.88, 7.79], [-0.0, 3.31, 7.69], [-10.07, 4.13, 10.01], [-11.48, 1.68, 10.02], [-1.41, 4.13, 10.02], [-8.61, 1.66, 10.07], [-10.02, 0.85, 12.36], [-8.61, 3.28, 12.36], [-7.21, 0.85, 12.36], [-0.0, 3.31, 12.36], [-10.03, 4.1, 14.65], [-11.48, 1.69, 14.63], [-1.4, 4.17, 14.69], [-8.59, 1.66, 14.7], [-10.05, 0.84, 16.92], [-8.57, 3.38, 17.03], [-7.13, 0.8, 17.58], [-11.42, 3.32, 16.89], [-1.35, 5.85, 7.79], [-0.0, 8.18, 7.79], [-10.14, 5.85, 7.79], [-2.87, 8.28, 7.69], [-1.45, 9.1, 10.01], [-2.87, 6.66, 10.02], [-4.28, 9.1, 10.02], [-11.48, 6.63, 10.07], [-1.41, 5.82, 12.36], [-0.0, 8.25, 12.36], [-10.08, 5.82, 12.36], [-2.87, 8.29, 12.36], [-1.49, 9.14, 14.65], [-2.81, 6.65, 14.71], [-4.25, 9.07, 14.65], [-0.0, 6.61, 14.65], [-1.38, 5.78, 17.59], [-0.03, 8.27, 16.83], [-10.01, 5.84, 16.89], [-2.86, 8.28, 16.99], [-3.06, 0.79, 30.71], [-9.51, 1.23, 30.55], [-4.26, 3.56, 30.3], [-7.68, 3.1, 30.49], [-1.66, 2.93, 30.51], [-10.55, 3.63, 30.06], [-11.3, 6.22, 30.24], [-0.44, 0.7, 29.57], [-1.86, 5.08, 29.0], [-2.62, 9.5, 28.43], [-3.11, 2.16, 28.25], [-6.31, 2.91, 28.25], [-0.58, 2.89, 28.12], [-9.44, 2.14, 27.94], [-4.21, 4.54, 27.75], [-10.78, 5.1, 27.42], [-0.65, 0.72, 26.64], [-1.46, 6.26, 26.32], [-1.97, 3.67, 26.05], [-5.12, 2.92, 25.92], [-10.86, 2.94, 25.92], [-8.27, 3.67, 25.78], [-3.04, 1.28, 25.56], [-9.57, 0.75, 25.15], [-10.96, 5.11, 24.45], [-0.27, 9.55, 24.05], [-0.78, 2.19, 23.81], [-3.9, 2.96, 23.67], [-9.67, 2.9, 23.69], [-1.35, 7.14, 23.62], [-1.83, 4.58, 23.3], [-2.64, 0.14, 22.97], [-9.74, 0.73, 22.13], [-10.46, 6.26, 21.79], [-11.02, 3.7, 21.62], [-2.69, 2.97, 21.38], [-8.46, 2.94, 21.49], [-0.21, 8.59, 21.47], [-0.72, 1.29, 21.3], [-1.35, 5.76, 20.74], [-2.78, 0.13, 19.99], [-3.19, 4.66, 19.25], [-9.73, 2.24, 19.37], [-1.32, 2.8, 19.16], [-7.18, 2.89, 19.17], [-4.58, 2.29, 19.23], [-10.94, 4.66, 19.08], [-0.03, 0.07, 19.13], [-8.8, 5.76, 30.71], [-3.77, 6.2, 30.55], [-10.0, 8.53, 30.3], [-1.94, 8.07, 30.49], [-7.4, 7.9, 30.51], [-4.81, 8.6, 30.06], [-5.56, 1.25, 30.24], [-6.18, 5.67, 29.57], [-7.6, 0.11, 29.0], [-8.36, 4.53, 28.43], [-8.85, 7.13, 28.25], [-0.57, 7.88, 28.25], [-6.32, 7.86, 28.12], [-3.7, 7.11, 27.94], [-9.95, 9.51, 27.75], [-5.04, 0.12, 27.42], [-6.39, 5.69, 26.64], [-7.2, 1.29, 26.32], [-7.71, 8.65, 26.05], [-10.86, 7.89, 25.92], [-5.12, 7.91, 25.92], [-2.53, 8.64, 25.78], [-8.78, 6.26, 25.56], [-3.83, 5.72, 25.15], [-5.22, 0.14, 24.45], [-6.01, 4.58, 24.05], [-6.52, 7.16, 23.81], [-9.64, 7.93, 23.66], [-3.93, 7.86, 23.69], [-7.08, 2.17, 23.61], [-7.58, 9.55, 23.3], [-8.38, 5.11, 22.96], [-3.99, 5.69, 22.13], [-4.73, 1.3, 21.81], [-5.29, 8.67, 21.63], [-8.42, 7.93, 21.37], [-2.73, 7.91, 21.5], [-5.94, 3.63, 21.46], [-6.42, 6.27, 21.25], [-7.1, 0.78, 20.75], [-8.49, 5.11, 19.96], [-8.97, 9.61, 19.28], [-4.03, 7.25, 19.38], [-7.06, 7.77, 19.14], [-1.45, 7.89, 19.13], [-10.36, 7.28, 19.2], [-5.26, 9.64, 19.08], [-5.74, 5.03, 19.04]], "relaxed_positions_A": [[-4.22, 0.87, 7.79], [-2.87, 3.21, 7.79], [-1.53, 0.88, 7.79], [-5.74, 3.31, 7.69], [-4.32, 4.13, 10.01], [-5.74, 1.68, 10.02], [-7.15, 4.13, 10.02], [-2.87, 1.66, 10.07], [-4.28, 0.85, 12.36], [-2.87, 3.28, 12.36], [-1.46, 0.85, 12.36], [-5.74, 3.31, 12.36], [-4.36, 4.1, 14.6], [-5.77, 1.65, 14.69], [-7.16, 4.16, 14.63], [-2.88, 1.68, 14.63], [-4.26, 0.82, 16.95], [-2.99, 3.34, 16.93], [-1.45, 0.93, 16.94], [-5.78, 3.28, 16.88], [-7.09, 5.85, 7.79], [-5.74, 8.18, 7.79], [-4.4, 5.85, 7.79], [-8.61, 8.28, 7.69], [-7.2, 9.1, 10.01], [-8.61, 6.66, 10.02], [-10.02, 9.1, 10.02], [-5.74, 6.63, 10.07], [-7.15, 5.82, 12.36], [-5.74, 8.25, 12.36], [-4.34, 5.82, 12.36], [-8.61, 8.29, 12.36], [-7.2, 9.14, 14.68], [-8.62, 6.69, 14.63], [-10.04, 9.08, 14.64], [-5.73, 6.63, 14.6], [-7.2, 5.87, 16.86], [-5.66, 8.21, 16.88], [-4.32, 5.78, 16.86], [-8.64, 8.32, 16.94], [-9.96, 0.87, 7.79], [-8.61, 3.21, 7.79], [-7.27, 0.88, 7.79], [-0.0, 3.31, 7.69], [-10.07, 4.13, 10.01], [-11.48, 1.68, 10.02], [-1.41, 4.13, 10.02], [-8.61, 1.66, 10.07], [-10.02, 0.85, 12.36], [-8.61, 3.28, 12.36], [-7.21, 0.85, 12.36], [0.0, 3.31, 12.36], [-10.03, 4.1, 14.67], [-11.49, 1.69, 14.66], [-1.42, 4.18, 14.7], [-8.59, 1.67, 14.7], [-10.05, 0.87, 16.95], [-8.58, 3.42, 17.1], [-7.13, 0.79, 17.59], [-11.42, 3.34, 16.88], [-1.35, 5.85, 7.79], [-0.0, 8.18, 7.79], [-10.14, 5.85, 7.79], [-2.87, 8.28, 7.69], [-1.45, 9.1, 10.01], [-2.87, 6.66, 10.02], [-4.28, 9.1, 10.02], [-11.48, 6.63, 10.07], [-1.41, 5.82, 12.36], [0.0, 8.25, 12.36], [-10.08, 5.82, 12.36], [-2.87, 8.29, 12.36], [-1.49, 9.14, 14.67], [-2.81, 6.65, 14.7], [-4.24, 9.07, 14.64], [-0.01, 6.61, 14.64], [-1.38, 5.77, 17.6], [-0.01, 8.26, 16.87], [-10.01, 5.87, 16.91], [-2.85, 8.28, 17.0], [-3.06, 0.78, 30.77], [-9.51, 1.22, 30.61], [-4.25, 3.55, 30.36], [-7.67, 3.09, 30.55], [-1.65, 2.92, 30.57], [-10.55, 3.62, 30.11], [-11.3, 6.21, 30.3], [-0.43, 0.69, 29.62], [-1.86, 5.07, 29.06], [-2.62, 9.49, 28.48], [-3.1, 2.15, 28.3], [-6.31, 2.9, 28.31], [-0.58, 2.88, 28.18], [-9.43, 2.13, 28.0], [-4.2, 4.53, 27.8], [-10.78, 5.09, 27.48], [-0.64, 0.71, 26.7], [-1.46, 6.25, 26.38], [-1.96, 3.66, 26.11], [-5.11, 2.91, 25.98], [-10.86, 2.93, 25.98], [-8.26, 3.66, 25.84], [-3.03, 1.27, 25.61], [-9.57, 0.74, 25.21], [-10.95, 5.1, 24.51], [-0.26, 9.54, 24.1], [-0.78, 2.18, 23.87], [-3.88, 2.94, 23.71], [-9.66, 2.9, 23.72], [-1.35, 7.13, 23.67], [-1.81, 4.57, 23.34], [-2.65, 0.13, 23.01], [-9.74, 0.73, 22.2], [-10.47, 6.24, 21.86], [-11.04, 3.67, 21.63], [-2.69, 2.95, 21.4], [-8.46, 2.93, 21.53], [-0.21, 8.57, 21.5], [-0.72, 1.26, 21.33], [-1.35, 5.75, 20.8], [-2.78, 0.11, 20.03], [-3.18, 4.67, 19.3], [-9.73, 2.22, 19.41], [-1.31, 2.77, 19.16], [-7.18, 2.87, 19.19], [-4.59, 2.3, 19.26], [-10.94, 4.64, 19.09], [-0.02, 0.03, 19.15], [-8.8, 5.75, 30.77], [-3.76, 6.19, 30.61], [-9.99, 8.52, 30.36], [-1.93, 8.06, 30.55], [-7.39, 7.89, 30.57], [-4.81, 8.59, 30.11], [-5.56, 1.24, 30.3], [-6.17, 5.66, 29.62], [-7.6, 0.1, 29.06], [-8.36, 4.52, 28.48], [-8.84, 7.12, 28.3], [-0.57, 7.87, 28.31], [-6.32, 7.85, 28.18], [-3.69, 7.1, 28.0], [-9.94, 9.5, 27.8], [-5.04, 0.11, 27.48], [-6.38, 5.68, 26.7], [-7.2, 1.28, 26.38], [-7.7, 8.64, 26.11], [-10.85, 7.88, 25.98], [-5.11, 7.9, 25.98], [-2.52, 8.63, 25.84], [-8.77, 6.25, 25.61], [-3.83, 5.71, 25.21], [-5.21, 0.13, 24.51], [-6.0, 4.57, 24.1], [-6.52, 7.15, 23.87], [-9.62, 7.91, 23.71], [-3.92, 7.86, 23.73], [-7.08, 2.16, 23.66], [-7.56, 9.54, 23.34], [-8.38, 5.1, 23.0], [-3.99, 5.69, 22.18], [-4.74, 1.27, 21.87], [-5.31, 8.64, 21.65], [-8.42, 7.93, 21.39], [-2.73, 7.89, 21.53], [-5.94, 3.61, 21.48], [-6.44, 6.25, 21.3], [-7.12, 0.77, 20.81], [-8.48, 5.09, 19.99], [-8.93, 9.6, 19.27], [-4.03, 7.27, 19.4], [-7.03, 7.75, 19.14], [-1.45, 7.86, 19.16], [-10.37, 7.25, 19.24], [-5.26, 9.66, 19.14], [-5.74, 5.01, 19.09]], "largest_force_eV_per_A": 0.023}, "run_times": ["structure search with the learned potential PET-MAD and D3 (176 atoms): 371 s on 16 vCPUs (AMD EPYC).", "r²SCAN+rVV10 relaxation of a slab in our DFT code, 7 runs (80 to 176 atoms): 95 to 740 s each on 16 vCPUs (AMD EPYC).", "r²SCAN+rVV10 single point of a slab in our DFT code, 3 runs (176 atoms): 250 to 402 s each on 60 vCPUs (AMD EPYC, Intel Xeon).", "r²SCAN+rVV10 single point of a slab in our DFT code, 4 runs (80 to 96 atoms): 86 to 147 s each on 16 vCPUs (AMD EPYC)."]}